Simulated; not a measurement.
{"formula": "LaScAu2", "space_group": "P4/mmm", "property": "electric field gradients and quadrupole couplings", "method": {"name": "r²SCAN", "program": "dft", "known_error": "These runs use's own PAW data, which differ from the ground state's."}, "notes": ["The gradients are for atoms at rest. Vzz is the tensor's principal value of largest size. A coupling is the size of eQVzz/h, for the isotope's tabulated quadrupole moment Q (Stone, IAEA, INDC(NDS)-0833, 2021).", "Spin–orbit coupling is left out, which can move the gradients at and beside Au. In our tests it moved some heavy elements' by next to nothing, and Bi's in Bi₂Se₃ by over half."], "caution": "Some of these results are doubtful; see the notes after them.", "structure": {"cell": {"a": 3.462, "c": 7.523}, "sites": [["La", "1a", 0, 0, 0], ["Sc", "1b", 0, 0, 0.5], ["Au", "2h", 0.5, 0.5, 0.2966]], "relaxed_in": "r²SCAN", "starting_structure": "a calculated one from the Alexandria database"}, "values": {"sites": {"La": {"Vzz_1e21_V_per_m2": -16.6, "asymmetry": 0.0, "isotope": "139La", "quadrupole_coupling_size_MHz": 82.7, "highest_NQR_line_MHz": 17.7}, "Sc": {"Vzz_1e21_V_per_m2": 2.01, "asymmetry": 0.0, "isotope": "45Sc", "quadrupole_coupling_size_MHz": 10.7, "highest_NQR_line_MHz": 2.29}, "Au": {"Vzz_1e21_V_per_m2": -18.8, "asymmetry": 0.0, "Vzz_axis": "along c (towards a neighbouring Au)", "isotope": "197Au", "quadrupole_coupling_size_MHz": 249, "highest_NQR_line_MHz": 124}}}, "ground_state": {"method": "r²SCAN", "program": "dft", "energy_above_hull_meV_per_atom": 42, "magnetic_order": "none"}, "notes_on_the_results": {"notes": ["By Löwdin's projections in the DFT code, Au's d orbitals hold 9.59 electrons, and dxy + dx²−y² − (dxz + dyz)/2 − dz² is +0.03, with z along the axis of Vzz. These counts move charge from anions to cations, so they compare only between sites with like neighbours, and to about 0.03 electron. A positive imbalance makes Vzz more positive, but uneven p orbitals, which aren't counted, often outweigh it.", "The gradient at Au is less sure than the known error says. Those of linear gold(I) were 11 to 38% too small, and those of square-planar gold(III) up to 1.9 mm/s off, most of all where the measured one is near zero.", "At La and Sc, a coarser mesh of k-points may change the gradient by up to a quarter, or by 0.04 × 10²¹ V/m² where it is small."]}, "run_times": {"this_property": ["r²SCAN single point with electric field gradients (4 atoms, 11,264 k-points): 2.1 min on 4 vCPUs (Intel Xeon).", "r²SCAN single point with electric field gradients on a coarser k-mesh as a check (4 atoms, 4,536 k-points): 55 s on 4 vCPUs (Intel Xeon).", "r²SCAN single point (4 atoms, 2,352 k-points): 28 s on 4 vCPUs (AMD EPYC).", "Together these used 14 vCPU-minutes."]}}